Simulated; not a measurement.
{"formula": "NbAl10", "space_group": "Fd-3m", "property": "relaxed structure and formation energy", "method": {"name": "r²SCAN", "program": "dft", "known_error": "On alloys and other crystals with few anions or none in our tests, it missed measured formation enthalpies by 0.05 eV per atom and volumes by 1.5% on average. Its competing phases and elements may have used any of our builds. Put on one zero, their energies agreed within 0.13 meV per atom in nine of ten, but about one magnetic run in fifty ended in another state."}, "notes": ["A learned potential took the relaxation's first steps, and DFT finished it. No distortion of lower symmetry was looked for, except any that an order of spins or orbitals brings, so the crystal may be unstable against one.", "The hull is built from a list of measured and predicted phases of these elements, in the same method. Most of those were relaxed by a learned potential and then loosely by DFT, which in a few left the potential's cell as it was.", "In our tests the cohesive energies of 22 transition metals missed by 0.4 eV per atom on average, and a compound carries its elements' errors in proportion.", "The states at the Fermi level are averaged over about 0.1 eV.", "A label such as Al1 counts that element's sites, in the structure's order.", "The formation energy is relative to bcc Nb and fcc Al.", "Our list of phases has no other structure of this formula, so none was compared."], "values": {"formation_energy_eV_per_atom": -0.1, "energy_above_hull_meV_per_atom": 74, "cohesive_energy_eV_per_atom": 3.95, "band_gap_eV": 0.0, "states_at_fermi_level_per_eV_per_atom": 0.42, "unenhanced_sommerfeld_coefficient_mJ_per_K2_per_mol_of_atoms": 0.98, "density_g_per_cm3": 3.1, "volume_Å3_per_atom": 17.69, "magnetic_order": "none", "dimensions_of_bonding": 3, "is_polar": false, "nearest_neighbours_Å": {"Nb–Al": 2.59, "Al–Al": 2.66}, "neighbours": {"Nb": "12 Al (6 at 2.59 and 6 at 2.90 Å) [icosahedron]", "Al1": "12 Al at 3.08 Å", "Al2": "2 Nb at 2.59 Å and 10 Al (2 at 2.71, 4 at 2.89 and 4 at 2.93 Å)", "Al3": "10 Al at 2.66 to 3.08 Å and 1 Nb at 2.90 Å"}, "lowest_mixture_of_other_formulas": [{"formula": "Al", "share_of_atoms": 0.636}, {"formula": "NbAl3", "space_group": "I4/mmm", "share_of_atoms": 0.364, "formation_energy_eV_per_atom": -0.481, "structure_is_from": "the Materials Project"}], "energy_above_that_mixture_meV_per_atom": 74}, "structure": {"origin_choice": 2, "cell": {"a": 14.601}, "sites": [["Nb", "16c", 0, 0, 0], ["Al", "16d", 0.5, 0.5, 0.5], ["Al", "48f", 0.2671, 0.125, 0.125], ["Al", "96g", 0.0606, 0.0606, 0.8209]], "relaxed_in": "r²SCAN", "before_relaxation": {"source": "a guess, made by putting other elements into another crystal's structure, and relaxing or resizing it with learned potentials", "space_group": "Fd-3m", "origin_choice": 2, "cell": {"a": 14.631}, "sites": [["Nb", "16c", 0, 0, 0], ["Al", "16d", 0.5, 0.5, 0.5], ["Al", "48f", 0.2674, 0.125, 0.125], ["Al", "96g", 0.0606, 0.0606, 0.8209]]}}, "notes_on_the_results": {"notes": ["The relaxed crystal is itself among the listed phases, one built by analogy with a form of VAl₁₀.", "No moments survive from a start with parallel spins."]}, "run_times": {"relaxation_and_ground_state": ["The learned potential PET-MAD, first guess at the structure, which DFT may not use (44 atoms): 10 s on 4 vCPUs (AMD EPYC).", "r²SCAN single point (44 atoms, 16 k-points, spin-polarised): 15 s on 4 vCPUs (AMD EPYC).", "r²SCAN single point, 2 runs (44 atoms, 4×4×4 k-mesh, light settings): 7 s and 9 s (spin-polarised) on 16 vCPUs (AMD EPYC).", "r²SCAN relaxation, 2 runs (44 atoms): 8 s (4×4×4 k-mesh, 5 steps) and 23 s (5×5×5 k-mesh, 3 steps) on 16 vCPUs.", "r²SCAN single point with band energies (44 atoms, 4×4×4 k-mesh, bands at 32 k-points): 13 s on 16 vCPUs (AMD EPYC).", "Together these used 18 vCPU-minutes."]}}